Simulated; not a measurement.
{"formula": "MnPtPaO6", "space_group": "C2/c", "property": "band gap", "method": {"name": "HSE06, without phonons or spin–orbit coupling, but for the values that name the coupling", "program": "dft", "known_error": "In our tests on 44 magnetic insulators of 3d metals, HSE06 missed the measured gap, mostly an edge of absorption, by 0.7 eV on average, and was usually too wide."}, "notes": ["Whether the gap is direct is judged in the zone of the magnetic cell, which is twice as large as the crystal's primitive cell and folds its bands.", "HSE06 can hold up moments and open a false gap in a compound that is really a metal, as many with one d electron or a mixed valence are.", "That is with the moments along c, and is only an estimate, since a magnet's band edges may be other states in the two methods.", "The remaining notes are on the crystal's structure and ground state.", "Few compounds of Pa have been made, so a missing competing phase is likelier than usual.", "r²SCAN can choose the wrong magnetic order, or give one to a crystal that really has none."], "caution": "The crystal's structure or ground state is in some doubt; see the notes after the results.", "structure": {"cell": {"a": 5.126, "b": 9.395, "c": 8.942, "beta": 90.94}, "sites": [["Mn", "4a", 0, 0, 0], ["Pt", "4e", 0, 0.3491, 0.25], ["Pa", "4e", 0, 0.6764, 0.25], ["O", "8f", 0.1525, 0.1876, 0.3728], ["O", "8f", 0.1758, 0.1462, 0.8789], ["O", "8f", 0.1839, 0.499, 0.3775]], "relaxed_in": "r²SCAN", "starting_structure": "a calculated one from the Alexandria database"}, "values": {"band_gap_eV": 1.94, "gap_type": "indirect", "least_direct_gap_eV": 2.26, "band_gap_with_spin_orbit_eV": 1.95}, "ground_state": {"method": "r²SCAN", "program": "dft", "energy_above_hull_meV_per_atom": 189, "band_gap_eV": 0.52, "band_gap_with_spin_orbit_eV": 0.53, "magnetic_order": "antiferromagnetic"}, "notes_on_the_results": {"notes": ["The gap with spin–orbit coupling is HSE06's, plus the 0.01 eV that the coupling adds to the gap in r²SCAN on this structure.", "The coupling changes the ground state's gap by at most a third, and on average narrows its direct gaps by under a third of the least one, so the bands are taken not to be inverted by it.", "The remaining notes are on the crystal's structure and ground state.", "The crystal's relaxation began in space group P-31c with 18 atoms in the primitive cell, and didn't keep that symmetry.", "Against the structure on which the magnetic orders were first compared, the lowest one's relaxation strains the crystal by up to 3.2% and shifts atoms by up to 0.19 Å.", "The ground state's band edges weren't searched for again with spin–orbit coupling, so its gap with that may be too wide."]}, "run_times": {"this_property": ["HSE06 single point with band energies (36 atoms, 16 k-points, bands at 6 k-points, spin-polarised): 21 min on 16 vCPUs (Intel Xeon)."]}}